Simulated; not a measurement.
{"material": "amorphous SiO₂/largely crystalline HfO₂ with an oxide layer of Ac, at 10.9×10¹⁴ cations/cm²", "family": "thinner and thicker dipole layers between amorphous silica and largely crystalline hafnia", "design": {"dopant": "Ac", "codopant": null, "share": 50, "cations": 12}, "added_cations_1e14_per_cm2": {"Ac": 10.88}, "method": "Learned potentials made this structure. NEP89 quenched the two films, and PET-MAD relaxed them, and then, with every mass set to 25 u, melted the middle of the stack at 5000 K, held it at 3200 K for 4.5 ps, cooled it to 1400 K in 9 ps and then to 100 K, and relaxed it. r²SCAN at 500 eV (PAW, Γ point, dipole correction) then relaxed it for up to 12 steps, towards 0.12 eV/Å. Atoms tagged 0 stayed where the potentials put them, and those tagged 2 moved as one body. The undoped stacks' and crystalline oxides' values were calculated beforehand in the DFT code, with the same PAW files. A threshold shift is the vacuum step of a blank, which is the same stack with a layer of HfO₂, less this stack's. The blank's layer has as many cations as this one. What HSE06 adds to the blank is taken from a blank with eight. No cell was tested for whether bonds still join the silica to the hafnia.", "check_against_measurements": "At this dose the method failed its check. With La, Al and Y, mean shifts from the blank were 0.37 V off, where predicting no shift gives 0.29, though the three came out in the measured order. From the stack with no layer, which wasn't the check's zero, they were 0.20 V off. The measured values were interpolated or scaled from other doses, and the other elements and quantities are unchecked at this one. No measured shift was compared for Ac.", "limits": "There is no silicon channel, gate metal or fixed charge, and the layer was put at the interface by hand. The potentials have no explicit long-range electrostatics. PET-MAD's energies favour large dipoles more than r²SCAN's do, so it probably exaggerates differences between layers. The slab's free faces can set its gap. The melt's height is fixed by an assumed volume for each oxide, which the added thickness mostly repeats.", "note": "This is one small glass. Its step scatters from glass to glass by 0.6 to 1.2 V, depending on the layer, so only the mean of many is a prediction. A state's shares are as the DFT code divides it among the atoms, and another division would give other shares.", "zero_of_the_shifts": "The blank only adds HfO₂ to HfO₂, which should shift nothing, yet its vacuum step lies 0.41 ± 0.05 V from that of the stack with no layer, for an unknown cause. So the zero of these shifts is unsure by about that much, and those from the blank were mostly more negative than the measured ones.", "threshold_shift_of_all_cells_V": {"mean": -0.761, "standard_error": 0.081, "cells": 127, "mean_from_the_stack_with_no_layer": -0.349}, "r2SCAN": {"vacuum_step_hafnia_less_silica_eV": 0.075, "slab_gap_eV": 3.995, "highest_filled_state_shares": {"O": 0.95, "Si": 0.0, "Hf": 0.04, "Ac": 0.0}, "lowest_empty_state_shares": {"O": 0.63, "Si": 0.17, "Hf": 0.0, "Ac": 0.19}, "threshold_shift_V": -1.683, "largest_force_left_eV_per_angstrom": 0.12, "dopants": {"Ac": {"effective_coordination_number": 6.17, "oxygen_bond_angstrom": 2.577, "share_of_its_oxygens_on_Si": 0.51, "share_of_its_oxygens_on_Hf": 0.49}}, "Si_O_Si_bridges": 38, "oxygens_on_one_Si": 20, "O_O_bonds": 0}, "structure_from_the_learned_potentials": {"cell_angstrom": [10.5, 10.5, 31.0], "elements": "O Si O O O O Si O O O Si O O O Si O O Si O Si O Si O O O Si O Si Si O Si Si O O O O Si O O O O O Si O O O O O Si Si Si Si O O O O O O O O Si O O Si Si Si O O Si O Si O Hf O O O Hf Hf Hf O O O Hf Hf O O O Hf Hf O O Hf O O O O Hf O O Hf Hf Hf O O O O O O Hf O Hf O O O O O Hf O Hf Hf O Hf O Hf O O O O O O Hf O Hf O O O O O Hf Hf O O O O Ac O Ac O Ac Ac O O O O O O Ac Ac Ac O O Ac O O Ac O O Ac Ac O Ac O O O", "tags": "101011110110010110111010100010111101110000100001001010100100000101101100222222211122122112121111122112221122211121212121212121212211221212111211111111111111111111111111111111", "positions_angstrom": [[0.595, 2.013, 10.923], [9.276, 6.598, 8.809], [1.244, 10.171, 9.904], [2.996, 5.014, 5.092], [9.161, 0.28, 10.429], [9.081, 5.401, 12.806], [8.468, 4.997, 11.394], [0.296, 7.597, 11.562], [1.563, 6.036, 6.823], [6.852, 4.753, 11.58], [4.345, 4.899, 15.764], [9.256, 2.443, 7.377], [2.486, 1.594, 8.816], [6.593, 10.126, 13.36], [8.118, 1.306, 7.266], [6.961, 9.533, 10.294], [0.182, 8.674, 16.541], [5.619, 5.34, 8.363], [3.304, 0.72, 11.266], [2.737, 0.341, 9.808], [9.262, 3.79, 10.629], [3.418, 9.474, 7.346], [0.478, 10.181, 12.286], [8.483, 7.932, 8.291], [6.957, 1.44, 11.324], [4.455, 5.193, 5.795], [5.246, 6.572, 5.433], [1.819, 4.564, 6.16], [1.013, 7.695, 15.498], [4.248, 5.209, 7.453], [3.453, 1.183, 12.87], [0.335, 3.481, 10.278], [5.06, 6.299, 15.327], [8.652, 6.276, 10.286], [0.328, 7.123, 8.756], [7.546, 2.094, 13.768], [1.054, 8.635, 12.517], [4.045, 5.587, 12.122], [0.644, 3.569, 8.664], [4.739, 2.2, 7.509], [10.146, 8.079, 6.381], [4.772, 8.794, 6.77], [8.753, 1.9, 14.876], [6.522, 4.073, 7.844], [7.016, 1.912, 6.232], [3.622, 9.763, 8.949], [6.17, 6.789, 7.891], [2.626, 8.282, 12.237], [5.922, 2.996, 6.753], [5.887, 7.631, 6.518], [7.511, 0.5, 10.122], [8.675, 8.676, 6.865], [4.974, 1.76, 13.016], [8.685, 10.321, 6.914], [1.261, 4.566, 11.038], [0.257, 4.085, 6.056], [2.465, 3.141, 6.681], [9.548, 0.487, 14.695], [2.119, 8.528, 7.199], [7.323, 1.287, 8.68], [10.026, 3.853, 7.51], [3.101, 0.407, 6.613], [5.366, 3.873, 5.493], [6.503, 1.191, 12.882], [0.922, 7.451, 7.262], [0.188, 0.444, 10.874], [8.036, 1.703, 16.318], [9.201, 5.213, 7.91], [5.523, 5.734, 11.482], [6.016, 7.207, 11.934], [3.167, 1.871, 7.361], [7.318, 8.254, 6.027], [9.862, 2.545, 24.378], [8.508, 9.549, 25.839], [3.257, 6.045, 25.849], [8.507, 6.045, 25.84], [9.875, 6.044, 24.372], [7.206, 4.292, 25.478], [9.875, 9.546, 24.37], [7.465, 6.146, 21.395], [0.636, 8.49, 14.076], [4.653, 6.377, 22.047], [1.96, 7.795, 25.479], [7.212, 7.796, 25.47], [5.428, 9.45, 19.312], [8.449, 0.809, 23.888], [6.058, 2.547, 25.907], [1.943, 1.587, 18.725], [8.715, 7.815, 21.729], [3.199, 4.288, 23.898], [9.745, 3.198, 14.782], [1.953, 0.797, 25.486], [6.719, 4.444, 18.858], [1.831, 6.83, 18.073], [9.835, 6.147, 22.292], [2.621, 10.172, 17.758], [4.663, 0.284, 18.041], [0.805, 2.545, 25.908], [5.728, 4.293, 24.094], [8.825, 4.449, 21.739], [2.705, 3.642, 21.37], [4.623, 6.046, 24.376], [0.479, 4.293, 24.095], [6.067, 6.05, 25.898], [6.981, 3.537, 21.441], [9.752, 9.548, 22.188], [3.212, 7.797, 23.894], [5.727, 0.799, 24.094], [4.611, 2.547, 24.385], [4.276, 4.034, 20.006], [2.967, 0.386, 21.814], [3.429, 7.81, 20.157], [6.068, 9.544, 25.9], [7.122, 9.022, 21.507], [5.738, 7.797, 24.082], [1.787, 3.413, 19.53], [7.206, 0.798, 25.477], [8.534, 1.145, 20.384], [4.622, 9.547, 24.378], [2.667, 7.312, 21.901], [3.249, 2.548, 25.867], [5.824, 5.054, 20.818], [8.45, 4.286, 23.89], [10.172, 0.894, 21.468], [0.816, 6.049, 25.902], [4.569, 9.611, 22.206], [3.256, 9.548, 25.85], [4.255, 2.407, 22.209], [0.479, 0.8, 24.095], [3.198, 0.809, 23.899], [8.06, 6.12, 18.739], [5.934, 6.717, 19.491], [1.954, 4.292, 25.485], [8.499, 2.547, 25.858], [3.65, 2.098, 17.557], [0.49, 7.796, 24.085], [2.948, 4.51, 15.081], [8.462, 7.798, 23.885], [5.459, 8.2, 20.848], [5.058, 3.464, 18.099], [1.602, 1.888, 21.718], [0.815, 9.543, 25.901], [2.009, 5.511, 21.573], [3.568, 0.837, 19.964], [0.862, 8.654, 19.021], [9.198, 7.574, 19.716], [6.419, 1.106, 21.421], [7.777, 7.765, 14.354], [4.548, 8.308, 13.835], [7.819, 9.381, 15.984], [9.035, 4.988, 17.307], [2.27, 2.153, 13.394], [9.289, 4.575, 19.822], [5.109, 5.521, 9.873], [5.582, 3.868, 16.097], [1.826, 9.245, 21.649], [4.188, 7.467, 17.689], [8.596, 2.603, 18.425], [1.094, 4.267, 13.584], [3.313, 10.396, 13.857], [7.551, 7.185, 17.134], [7.919, 5.547, 15.197], [2.628, 7.92, 15.566], [0.753, 2.096, 17.199], [1.137, 4.773, 17.458], [0.481, 6.16, 15.35], [0.485, 0.535, 19.642], [1.386, 0.397, 15.401], [2.448, 6.601, 10.514], [3.855, 5.066, 17.381], [8.134, 8.389, 12.018], [5.343, 9.647, 16.516], [9.691, 2.684, 22.263], [6.07, 1.723, 18.623]]}, "structure_after_r2SCAN": {"cell_angstrom": [10.5, 10.5, 31.0], "elements": "O Si O O O O Si O O O Si O O O Si O O Si O Si O Si O O O Si O Si Si O Si Si O O O O Si O O O O O Si O O O O O Si Si Si Si O O O O O O O O Si O O Si Si Si O O Si O Si O Hf O O O Hf Hf Hf O O O Hf Hf O O O Hf Hf O O Hf O O O O Hf O O Hf Hf Hf O O O O O O Hf O Hf O O O O O Hf O Hf Hf O Hf O Hf O O O O O O Hf O Hf O O O O O Hf Hf O O O O Ac O Ac O Ac Ac O O O O O O Ac Ac Ac O O Ac O O Ac O O Ac Ac O Ac O O O", "tags": "101011110110010110111010100010111101110000100001001010100100000101101100222222211122122112121111122112221122211121212121212121212211221212111211111111111111111111111111111111", "positions_angstrom": [[0.554, 1.984, 10.897], [9.276, 6.598, 8.809], [1.23, 10.174, 9.84], [2.996, 5.014, 5.092], [9.158, 0.217, 10.41], [9.096, 5.359, 12.766], [8.46, 4.96, 11.369], [0.335, 7.573, 11.524], [1.563, 6.036, 6.823], [6.851, 4.696, 11.562], [4.421, 4.787, 15.731], [9.256, 2.443, 7.377], [2.486, 1.594, 8.816], [6.596, 10.161, 13.256], [8.118, 1.306, 7.266], [6.924, 9.533, 10.238], [0.272, 8.679, 16.497], [5.619, 5.34, 8.363], [3.323, 0.722, 11.227], [2.727, 0.334, 9.802], [9.227, 3.764, 10.562], [3.418, 9.474, 7.346], [0.538, 10.141, 12.242], [8.483, 7.932, 8.291], [6.993, 1.481, 11.279], [4.455, 5.193, 5.795], [5.246, 6.572, 5.433], [1.819, 4.564, 6.16], [1.125, 7.683, 15.474], [4.248, 5.209, 7.453], [3.498, 1.196, 12.825], [0.312, 3.459, 10.278], [5.104, 6.187, 15.253], [8.631, 6.253, 10.262], [0.328, 7.123, 8.756], [7.547, 2.121, 13.732], [1.116, 8.593, 12.48], [4.063, 5.489, 12.112], [0.644, 3.569, 8.664], [4.739, 2.2, 7.509], [10.146, 8.079, 6.381], [4.772, 8.794, 6.77], [8.783, 1.8, 14.782], [6.522, 4.073, 7.844], [7.016, 1.912, 6.232], [3.622, 9.763, 8.949], [6.17, 6.789, 7.891], [2.683, 8.254, 12.198], [5.922, 2.996, 6.753], [5.887, 7.631, 6.518], [7.505, 0.487, 10.114], [8.675, 8.676, 6.865], [4.996, 1.835, 12.927], [8.685, 10.321, 6.914], [1.237, 4.534, 11.032], [0.257, 4.085, 6.056], [2.465, 3.141, 6.681], [9.54, 0.385, 14.493], [2.119, 8.528, 7.199], [7.323, 1.287, 8.68], [10.026, 3.853, 7.51], [3.101, 0.407, 6.613], [5.366, 3.873, 5.493], [6.514, 1.228, 12.83], [0.922, 7.451, 7.262], [0.183, 0.409, 10.853], [8.12, 1.52, 16.246], [9.201, 5.213, 7.91], [5.532, 5.688, 11.483], [6.023, 7.166, 11.868], [3.167, 1.871, 7.361], [7.318, 8.254, 6.027], [10.088, 2.444, 24.285], [8.733, 9.448, 25.746], [3.482, 5.944, 25.756], [8.732, 5.944, 25.747], [10.1, 5.943, 24.278], [7.431, 4.191, 25.385], [10.1, 9.445, 24.277], [7.681, 6.017, 21.351], [0.692, 8.46, 14.038], [4.864, 6.282, 21.988], [2.186, 7.694, 25.386], [7.438, 7.694, 25.377], [5.623, 9.412, 19.256], [8.674, 0.708, 23.795], [6.283, 2.446, 25.814], [2.14, 1.467, 18.614], [8.904, 7.709, 21.627], [3.424, 4.186, 23.804], [9.798, 3.077, 14.723], [2.178, 0.696, 25.393], [6.895, 4.357, 18.79], [1.98, 6.787, 17.925], [10.055, 6.05, 22.209], [2.819, 10.089, 17.733], [4.841, 0.21, 17.931], [1.03, 2.444, 25.815], [5.953, 4.192, 24.001], [9.037, 4.345, 21.629], [2.91, 3.506, 21.264], [4.848, 5.944, 24.283], [0.704, 4.192, 24.002], [6.292, 5.949, 25.805], [7.204, 3.434, 21.33], [9.964, 9.426, 22.099], [3.437, 7.696, 23.801], [5.952, 0.698, 24.001], [4.836, 2.446, 24.292], [4.493, 3.914, 19.946], [3.146, 0.268, 21.732], [3.63, 7.687, 20.068], [6.294, 9.443, 25.807], [7.316, 8.898, 21.425], [5.963, 7.696, 23.989], [1.989, 3.276, 19.462], [7.431, 0.697, 25.384], [8.735, 1.045, 20.31], [4.848, 9.446, 24.285], [2.898, 7.175, 21.808], [3.474, 2.447, 25.774], [6.036, 4.952, 20.739], [8.675, 4.185, 23.796], [10.349, 0.794, 21.394], [1.041, 5.948, 25.809], [4.764, 9.508, 22.128], [3.482, 9.447, 25.757], [4.469, 2.311, 22.148], [0.704, 0.698, 24.002], [3.423, 0.708, 23.806], [8.231, 6.014, 18.637], [6.145, 6.628, 19.44], [2.18, 4.191, 25.392], [8.725, 2.446, 25.764], [3.841, 2.014, 17.476], [0.715, 7.695, 23.992], [3.008, 4.366, 15.106], [8.688, 7.696, 23.792], [5.651, 8.118, 20.736], [5.24, 3.379, 18.029], [1.804, 1.78, 21.685], [1.04, 9.442, 25.808], [2.233, 5.383, 21.488], [3.785, 0.787, 19.921], [1.037, 8.567, 18.996], [9.356, 7.476, 19.63], [6.516, 0.994, 21.178], [7.646, 7.731, 14.269], [4.723, 8.337, 13.862], [8.002, 9.287, 15.964], [9.14, 4.864, 17.203], [2.275, 2.12, 13.326], [9.516, 4.492, 19.726], [5.119, 5.494, 9.861], [5.705, 3.783, 16.012], [2.042, 9.116, 21.568], [4.328, 7.412, 17.585], [8.806, 2.508, 18.308], [1.116, 4.261, 13.592], [3.412, 10.409, 13.801], [7.653, 7.075, 17.068], [7.875, 5.44, 15.126], [2.723, 7.991, 15.499], [0.886, 1.979, 17.152], [1.281, 4.681, 17.403], [0.625, 6.149, 15.325], [0.697, 0.447, 19.601], [1.422, 0.37, 15.244], [2.491, 6.54, 10.546], [4.002, 4.964, 17.358], [8.163, 8.392, 12.004], [5.484, 9.542, 16.439], [9.922, 2.601, 22.181], [6.25, 1.638, 18.548]]}, "run_times": ["melt and quench of 2 cells with the learned potential PET-MAD, 64 runs (174 atoms): 2,699 to 5,147 s each on 4 vCPUs (AMD EPYC, Intel Xeon).", "r²SCAN relaxation, 128 runs (174 atoms): 419 to 4,135 s each on 16 vCPUs (AMD EPYC, Intel Xeon).", "a step, with no result as it stopped with an error, 8 runs: 7 to 9 s each on 16 vCPUs (AMD EPYC, Intel Xeon)."]}